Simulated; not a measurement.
{"formula": "Rh3P2", "space_group": "P-4m2", "property": "surface energy and work function", "of": {"face": "(1 0 0)", "termination": "half a plane of RhP, with Rh2P at 1.67 Å beneath it as cut"}, "method": {"name": "r²SCAN on a slab", "program": "dft", "known_error": "In our r²SCAN tests, work functions were 0.2 eV too low on average and up to 0.7 (37 faces of 16 crystals), and five elements' mean surface energies within 21% of measurement; compounds' are untested."}, "notes": ["The surface stress is rough: in our test on one face of a metal, it went from 0.8 to 1.9 N/m with the mesh and the thickness.", "The cut leaves half of one plane on each side, and a face that ends in a whole plane can have very different values.", "The cut breaks 24.1 Rh–P (2.31 to 2.47 Å) and 14.5 Rh–Rh (2.83 to 2.88 Å) bonds per nm², for the two new faces together.", "The slab is bare and stoichiometric. A learned potential (PET-OMat) chose its cut and starting positions, from which r²SCAN relaxed it, with its middle held. A reconstruction may have been missed, and no other thickness was tried."], "values": {"surface_energy_J_per_m2": 1.61, "work_function_eV": 4.63, "tensile_surface_stress_averaged_over_directions_N_per_m": 0.6, "outer_atoms_move_out_from_slab_middle_A": {"Rh": -0.21, "P": -0.21}}, "structure": {"cell": {"a": 3.344, "c": 6.207}, "sites": [["Rh", "1a", 0, 0, 0], ["Rh", "2g", 0, 0.5, 0.3683], ["P", "2g", 0, 0.5, 0.7442]], "relaxed_in": "r²SCAN", "starting_structure": "a calculated one from the Materials Project", "slab": {"atoms": 50, "thickness_A": 16.7, "surface_cell": {"a": 6.21, "b": 6.69, "gamma": 90.0}}}, "ground_state": {"method": "r²SCAN", "program": "dft", "energy_above_hull_meV_per_atom": 67, "magnetic_order": "none"}, "notes_on_the_results": {"notes": ["Another cut of this face gives 1.71 J/m², as the mean of its two sides."]}, "run_times": {"this_property": ["The learned potential PET-OMat, first guess at the structure, which DFT may not use (5 atoms): 11 s on 4 vCPUs (AMD EPYC).", "The learned potential PET-OMat, screening and relaxations of candidate slabs, 3 runs (at most 112 atoms): from 28 s (1 face) to 2.7 min (12 faces) on 16 vCPUs, summing to 4.1 min.", "r²SCAN relaxation in a fixed cell, 4 runs (cell with vacuum): from 10 s (15 atoms, 121 k-points, 4 steps) to 2.0 min (50 atoms, 36 k-points, 5 steps) on 16 vCPUs (AMD EPYC), summing to 4.7 min.", "r²SCAN single point, 4 runs: from 22 s (10 atoms, 1,620 k-points) to 2.5 min (50 atoms, 81 k-points, cell with vacuum) on 16 vCPUs (AMD EPYC), summing to 5.1 min.", "r²SCAN single point, 4 runs: from 20 s (5 atoms, 3,179 k-points) to 2.3 min (5 atoms, 4,320 k-points) on 4 vCPUs (AMD EPYC), summing to 3.8 min.", "Together these used 4.0 vCPU-hours.", "These runs were for 4 cuts of its faces together."]}}